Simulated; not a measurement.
{"property": "formation energy and charge levels of a defect in a 2D semiconductor or insulator", "host": "monolayer HfS₂ (1T)", "formula": "HfS2", "defect": "Mg on a site of Hf", "symbol": "Mg_Hf", "series": ["Atoms on a site of Hf, in monolayer HfS₂, with what is put in changing", "Monolayers with Mg on the site of a cation, with the host changing"], "method": "Plane-wave PAW DFT in our DFT code, on a free-standing monolayer that repeats only in its plane, with no symmetry and no vibrations. r²SCAN+rVV10 made 95 rough relaxations in a cell of 36 sites at one k-point, from different sites, remade bonds, random moves and net spins, and from the lowest neutral shapes among 120 relaxations in a learned potential. The search had no starts from the learned potential PET-MAD. In 3,051 other cases its starts gave a neutral form over 0.1 eV (4% of a typical gap) below the other first starts' in 1.0%, and such a form of another defect in 2.4%. That test covered only neutral states. r²SCAN+rVV10 relaxed the lowest few at each charge in the main cell of 108 sites at Γ, and HSE06, which has no dispersion here, relaxed the lowest few of those, and each charge's shape at the next. r²SCAN+rVV10 also tried HSE06's lowest. rev-vdW-DF2 relaxed only r²SCAN+rVV10's lowest, or failing that HSE06's. Each of these three functionals has its own lattice, which is held. Forces were brought under 0.025 eV/Å. The charges from −2 to +2 were tried. The screened hybrid is a single point on HSE06's structure. It is r²SCAN with a share of exact exchange that follows the sheet's calculated screening, from 10% at short range to 100% at long range. Spin–orbit coupling is only in the values that name it, which are single points with any moment along the normal. Each listed charge's lowest state in the main cell was tested by our DFT code's search for lower electronic states. A charged cell is corrected to a lone defect by our own form of the dielectric-slab correction (after Komsa and others, Phys. Rev. X 4, 031044), with r²SCAN+rVV10's static polarisabilities and the far atoms' potentials.", "lab_check_and_known_error": "This kind missed its lab check for levels, sites and ionisation energies, and passed it for the type of doping. The levels were measured by tunnelling in Mo and W dichalcogenides on substrates, while these sheets are free, and are themselves uncertain by 0.1 to 0.35 eV. With spin–orbit shifts added, HSE06's one-electron levels missed 21 measured depths by 0.30 eV on average (14% of the gap, against a mark of 10%), mostly by being shallower, and ordered 87% of clearly different pairs rightly. Its charge transition levels missed 12 by 0.29 eV (15%), the screened hybrid's by 0.27 (14%), and both ordered only 55% rightly. HSE06 had the measured type of doping in 24 of 26 cases, and the site, shape or spin in 10 of 14, some of them measured on thicker crystals, and two hosts' ionisation energies missed by 3% on average. Before doubtful measurements were set aside those were 25 of 29, 10 of 15 and, for three hosts, 6%. No formation energy was checked against a measurement. In r²SCAN+rVV10, and mostly in Mo and W dichalcogenides, a cell about twice as large moved formation energies and levels by 0.02 eV on average (under 1% of the mean energy or gap), though a shallow carrier's can move by 0.2. In that functional VASP repeated 49 formation energies to 0.02 eV on average (0.7% of their mean size), and 99 levels to under 0.01 eV (0.3% of the gap). In 59 cases from across this kind, a search with three times the starts found an HSE06 state that was over 0.1 eV lower (4% of a typical gap) at 10 of 195 charges, by up to 0.85 eV, though at none in a Mo or W dichalcogenide.", "definitions": "A defect counts as named while its guests stay near their sites and no other atom leaves its own by most of a bond. Other defects of the same atoms, such as swaps, weren't searched in full. Charge transition levels are thermodynamic, between the lowest shapes and spins found at each charge, and include the weakly screened energy of charging a sheet in vacuum. Of the band gaps, only the screened hybrid's and G₀W₀'s have that energy too, so a level just beyond another method's edge (a negative depth) can be inside a free sheet's gap. The screened hybrid's depths can be a few tenths of an eV too large, as its gap is mostly wider than G₀W₀'s and lacks spin–orbit coupling. A substrate or a dielectric would narrow the gap, and make donors and acceptors shallower. A carrier spreads over the cell if its mean weight on the outer half of the atoms is over 60% of that on all. A charge that is only such a carrier isn't counted, and a method that doesn't hold a charge has no value for its levels. A defect that is positive at mid-gap acts as a donor, and one that is negative as an acceptor, while a neutral one may still be a deep trap. There two charges are given where a level lies within 0.1 eV, and a neutral defect's spread carrier counts as given up. The screening length is 2π times the in-plane polarisability. One-electron levels are Kohn–Sham eigenvalues above that method's valence band, aligned by the far atoms with no charge correction. They're among the ten bands on either side of the last filled one, less those that spread over the cell. Without spin or spin–orbit coupling each holds two electrons. HSE06's solid reservoirs have r²SCAN+rVV10's cells, which are scaled to its own minimum unless they hold layers, chains or molecules. In a limit that is rich in one of the host's elements, the monolayer sets the other's, and no further compound is considered. A method in which the monolayer is unstable against its elements has no such limits. Heights count from the bent sheet, and nearest atoms are in Å from the defect's middle, with z along the normal. Moments are Hirshfeld's. A small v is a vacancy.", "notes": ["Mg_Hf(+2) fits the model of its charge poorly, so its correction is less sure.", "Mg_Hf(+1) is counted, in r²SCAN+rVV10 and the runs that start from it, with another shape. There: One Mg lies 0.45 Å along the normal and 0.13 Å sideways from a site of Hf, with 6 S at 2.44 (×2), 2.53, 2.64 and 2.79 (×2) Å and 2 Hf at 3.50 Å. Of the host's atoms, these have drawn together: S–S from 3.63 to 2.01 Å. Of the host's atoms, these have drawn apart: Hf–S from 2.54 to 3.71 Å and Hf–S from 2.54 to 3.77 Å. The sheet bends by 0.2 Å across the cell."], "host_values": {"lattice_constants_Å": {"HSE06": [3.649], "r²SCAN+rVV10": [3.633], "rev-vdW-DF2": [3.629]}, "bonds_in_HSE06_Å": {"Hf–S": [2.55]}, "band_gap_eV": {"HSE06": 2.18, "screened hybrid": 3.05, "r²SCAN+rVV10": 1.63, "rev-vdW-DF2": 1.22, "r²SCAN+rVV10 with spin–orbit coupling": 1.56, "G₀W₀ from r²SCAN, on HSE06's structure": 3.04}, "valence_band_from_the_vacuum_eV": {"HSE06": -7.06, "screened hybrid": -7.5, "r²SCAN+rVV10": -6.71, "rev-vdW-DF2": -6.52, "r²SCAN+rVV10 with spin–orbit coupling": -6.64}, "static_screening_length_in_r²SCAN+rVV10_Å": 101.8, "carriers_trapped_by_the_perfect_sheet": {"about": "In the same cells and methods, the sheet with no defect was searched for a pair of holes or of electrons that traps itself, from joined atoms and broken bonds, and in HSE06 for a single carrier, from a few distortions. A positive depth means that they are lower trapped than in the band, and a negative one that the state is metastable. No barrier to trapping was calculated, and none of this was checked against a measurement.", "states": [{"carriers": "two holes", "structure_in_HSE06": "Of the host's atoms, these have drawn together: S–S from 3.65 to 2.09 Å. Of the host's atoms, these have drawn apart: Hf–S from 2.55 to 3.66 Å (×2). The sheet bends by 0.2 Å across the cell.", "transition": "(+2/0)", "above_the_valence_band_eV": {"HSE06": -0.27, "screened hybrid": 0.06, "r²SCAN+rVV10": -0.7}}]}, "formation_energy_eV_per_formula_unit": {"HSE06": -5.32, "r²SCAN+rVV10": -5.21, "rev-vdW-DF2": -4.72}}, "formation_energy_when_neutral_eV": {"from hcp Mg and hcp Hf": {"HSE06": 4.18, "r²SCAN+rVV10": 4.17, "rev-vdW-DF2": 3.74}, "on the two limits": "They are lower bounds, since a guest's own compounds with the host's elements may form first, which can raise them by several eV.", "Hf-rich, with Mg from hcp Mg": {"HSE06": 4.18, "r²SCAN+rVV10": 4.17, "rev-vdW-DF2": 3.74}, "S-rich, with Mg from hcp Mg": {"HSE06": -1.14, "r²SCAN+rVV10": -1.04, "rev-vdW-DF2": -0.98}}, "charge_with_the_Fermi_level_at_mid_gap": {"HSE06": "-2", "screened hybrid": "-2", "r²SCAN+rVV10": "-2", "rev-vdW-DF2": "-1 or -2"}, "charges_stable_within_the_gap": {"HSE06": [2, 0, -2], "screened hybrid": [2, 0, -2]}, "charge_transition_levels": [{"transition": "(+2/+1)", "caution": "Some of these results are doubtful; see the notes after them.", "from_the_vacuum_eV": {"HSE06": -6.59, "screened hybrid": -6.76, "r²SCAN+rVV10": -6.67, "r²SCAN+rVV10 with spin–orbit coupling": -6.68}, "above_the_valence_band_eV": {"HSE06": 0.47, "screened hybrid": 0.73, "r²SCAN+rVV10": 0.04, "r²SCAN+rVV10 with spin–orbit coupling": -0.04}, "below_the_conduction_band_eV": {"HSE06": 1.71, "screened hybrid": 2.32, "r²SCAN+rVV10": 1.58, "r²SCAN+rVV10 with spin–orbit coupling": 1.6}, "notes_on_the_results": {"caution": ["At the charge +1, r²SCAN+rVV10 has another shape or spin than HSE06, and rev-vdW-DF2 starts from that. At the charge +1 the carrier is lower when spread over the cell in r²SCAN+rVV10, where a higher state that holds it is counted. In HSE06 the charge +1 is never the lowest (negative U)."]}}, {"transition": "(+1/0)", "caution": "Some of these results are doubtful; see the notes after them.", "from_the_vacuum_eV": {"HSE06": -7.18, "screened hybrid": -7.23, "r²SCAN+rVV10": -7.28, "r²SCAN+rVV10 with spin–orbit coupling": -7.28}, "above_the_valence_band_eV": {"HSE06": -0.12, "screened hybrid": 0.27, "r²SCAN+rVV10": -0.57, "r²SCAN+rVV10 with spin–orbit coupling": -0.63}, "below_the_conduction_band_eV": {"HSE06": 2.31, "screened hybrid": 2.79, "r²SCAN+rVV10": 2.2, "r²SCAN+rVV10 with spin–orbit coupling": 2.2}, "notes_on_the_results": {"caution": ["In HSE06 the perfect sheet's own level for trapped holes is deeper than this one or within 0.2 eV of it, so in this step the defect holds them little better, if at all. At the charge +1, r²SCAN+rVV10 has another shape or spin than HSE06, and rev-vdW-DF2 starts from that. At the charge +1 the carrier is lower when spread over the cell in r²SCAN+rVV10, where a higher state that holds it is counted. In HSE06 the charge +1 is never the lowest (negative U)."]}}, {"transition": "(0/-1)", "caution": "Some of these results are doubtful; see the notes after them.", "from_the_vacuum_eV": {"HSE06": -5.91, "screened hybrid": -6.11, "r²SCAN+rVV10": -6.41, "rev-vdW-DF2": -6.48, "r²SCAN+rVV10 with spin–orbit coupling": -6.47}, "above_the_valence_band_eV": {"HSE06": 1.15, "screened hybrid": 1.39, "r²SCAN+rVV10": 0.3, "rev-vdW-DF2": 0.04, "r²SCAN+rVV10 with spin–orbit coupling": 0.17}, "below_the_conduction_band_eV": {"HSE06": 1.03, "screened hybrid": 1.67, "r²SCAN+rVV10": 1.33, "rev-vdW-DF2": 1.18, "r²SCAN+rVV10 with spin–orbit coupling": 1.39}, "notes_on_the_results": {"caution": ["A carrier spreads over the cell at one of the two charges, so this value depends on the cell's size. In r²SCAN+rVV10 it moves by +0.09 eV from Γ to the zone's boundary. In HSE06 the charge -1 is never the lowest (negative U)."]}}, {"transition": "(-1/-2)", "caution": "Some of these results are doubtful; see the notes after them.", "from_the_vacuum_eV": {"HSE06": -6.42, "screened hybrid": -6.45, "r²SCAN+rVV10": -6.11, "rev-vdW-DF2": -5.92, "r²SCAN+rVV10 with spin–orbit coupling": -6.04}, "above_the_valence_band_eV": {"HSE06": 0.63, "screened hybrid": 1.04, "r²SCAN+rVV10": 0.6, "rev-vdW-DF2": 0.6, "r²SCAN+rVV10 with spin–orbit coupling": 0.6}, "below_the_conduction_band_eV": {"HSE06": 1.55, "screened hybrid": 2.01, "r²SCAN+rVV10": 1.02, "rev-vdW-DF2": 0.62, "r²SCAN+rVV10 with spin–orbit coupling": 0.97}, "notes_on_the_results": {"caution": ["A carrier spreads over the cell, so this is a shallow, band-like level whose depth is mostly set by the cell's size, above all in the screened hybrid. In r²SCAN+rVV10 it moves by -0.15 eV from Γ to the zone's boundary. In HSE06 the charge -1 is never the lowest (negative U)."]}}, {"transition": "(+2/0)", "from_the_vacuum_eV": {"HSE06": -6.88, "screened hybrid": -7.0, "r²SCAN+rVV10": -6.97, "rev-vdW-DF2": -6.93, "r²SCAN+rVV10 with spin–orbit coupling": -6.98}, "above_the_valence_band_eV": {"HSE06": 0.17, "screened hybrid": 0.5, "r²SCAN+rVV10": -0.27, "rev-vdW-DF2": -0.41, "r²SCAN+rVV10 with spin–orbit coupling": -0.34}, "below_the_conduction_band_eV": {"HSE06": 2.01, "screened hybrid": 2.56, "r²SCAN+rVV10": 1.89, "rev-vdW-DF2": 1.63, "r²SCAN+rVV10 with spin–orbit coupling": 1.9}}, {"transition": "(0/-2)", "from_the_vacuum_eV": {"HSE06": -6.17, "screened hybrid": -6.28, "r²SCAN+rVV10": -6.26, "rev-vdW-DF2": -6.2, "r²SCAN+rVV10 with spin–orbit coupling": -6.26}, "above_the_valence_band_eV": {"HSE06": 0.89, "screened hybrid": 1.22, "r²SCAN+rVV10": 0.45, "rev-vdW-DF2": 0.32, "r²SCAN+rVV10 with spin–orbit coupling": 0.38}, "below_the_conduction_band_eV": {"HSE06": 1.29, "screened hybrid": 1.84, "r²SCAN+rVV10": 1.18, "rev-vdW-DF2": 0.9, "r²SCAN+rVV10 with spin–orbit coupling": 1.18}}], "agreement_of_the_methods": "HSE06, r²SCAN+rVV10 and rev-vdW-DF2 agree on the sign of the formation energy from the elements, and span 0.44 eV, or 11% of the largest. HSE06, screened hybrid, r²SCAN+rVV10 and rev-vdW-DF2 agree on its charge at mid-gap, though a level lies close to there. From the vacuum, the 3 functionals' (+2/+1) levels span 0.17 eV, or 8% of HSE06's gap. From the vacuum, the 3 functionals' (+1/0) levels span 0.10 eV, or 5% of HSE06's gap. From the vacuum, the 4 functionals' (0/-1) levels span 0.57 eV, or 26% of HSE06's gap. From the vacuum, the 4 functionals' (-1/-2) levels span 0.53 eV, or 24% of HSE06's gap. From the vacuum, the 4 functionals' (+2/0) levels span 0.12 eV, or 5% of HSE06's gap. From the vacuum, the 4 functionals' (0/-2) levels span 0.11 eV, or 5% of HSE06's gap.", "states": [{"charge": 2, "method": "HSE06", "net_spin_μB": 0, "structure": "One S lies 0.37 Å outwards and 1.04 Å sideways from a site of S, with 1 S at 2.09 Å and 2 Hf at 2.59 and 2.71 Å. One S lies 1.14 Å inwards and 0.50 Å sideways from a site of S, with 1 S at 2.11 Å, 1 Mg at 2.42 Å and 2 Hf at 2.66 and 2.72 Å. One Mg lies 1.00 Å along the normal and 0.64 Å sideways from a site of Hf, with 4 S at 2.37 (×2), 2.42 and 2.51 Å and 2 Hf at 3.25 and 3.30 Å. From it, that site's other neighbours are 1 S at 3.27 Å. Of the host's atoms, these have drawn apart: Hf–S from 2.55 to 3.32 Å. The sheet bends by 0.4 Å across the cell.", "Bader_charges_e": ["S -0.52", "S -0.80", "Mg +1.66"], "one_electron_levels_in_the_gap_eV": {"HSE06": [], "r²SCAN+rVV10 with spin–orbit coupling": []}, "charge_correction_eV": 1.9, "nearest_atoms": ["S 1.59 1.59 -1.66", "S 0.56 -1.22 0.40", "Mg -1.36 -0.04 1.29", "S 2.70 3.35 -1.49", "S -0.60 -2.12 -1.12", "S -2.50 0.71 -0.81", "S -2.96 -1.63 1.97", "S -0.78 2.12 2.06", "Hf 3.01 -0.30 -0.34", "Hf 0.94 2.87 0.49", "Hf 1.13 -3.76 -0.17", "Hf -4.45 -0.32 0.34", "Hf -2.67 2.86 0.42", "S 2.86 -2.48 -1.60", "S -0.82 3.84 -1.05", "S 4.83 0.74 -1.57", "S 2.89 1.52 1.45", "S -0.64 -4.56 1.44", "S 4.61 -1.40 1.23", "S 2.91 -4.53 1.33", "Hf -2.67 -3.48 0.34", "S -4.52 1.78 1.80", "Hf 4.75 2.74 0.08"]}, {"charge": 1, "method": "HSE06", "net_spin_μB": 1, "structure": "One Mg lies 0.30 Å along the normal and 0.38 Å sideways from a site of Hf, with 5 S at 2.45 (×2), 2.47 (×2) and 2.61 Å and 4 Hf at 3.29, 3.41, 3.51 and 3.75 Å. From it, that site's other neighbours are 1 S at 3.78 Å. Around a taken site of Hf, S–S has closed from 3.56 to 2.98 Å. Of the host's atoms, these have drawn together: S–S from 3.65 to 2.09 Å. Of the host's atoms, these have drawn apart: Hf–S from 2.55 to 3.56 Å. The sheet bends by 0.2 Å across the cell.", "largest_moments_μB": ["S 0.45", "S 0.36"], "Bader_charges_e": ["Mg +1.67"], "one_electron_levels_in_the_gap_eV": {"HSE06": ["1.03: down, empty, 87% on S, 11% on Hf"], "r²SCAN+rVV10 with spin–orbit coupling": ["0.06: empty"]}, "charge_correction_eV": 0.46, "nearest_atoms": ["Mg 0.00 0.00 0.42", "S 0.43 -2.02 -1.17", "S 2.10 -1.06 1.10", "S -1.68 -1.23 1.70", "S 0.33 2.08 1.71", "S -1.51 1.03 -1.24", "Hf -3.28 -0.07 0.14", "S 2.76 1.64 -1.58", "Hf -1.48 3.06 0.18", "Hf -1.46 -3.19 0.21", "Hf 2.11 3.10 0.45", "Hf 4.15 -0.11 -0.04", "Hf 2.27 -3.36 -0.04"], "next_states_found": [{"higher_by_eV": {"HSE06": 0.11}, "net_spin_μB": 1, "structure": "One Mg lies 0.44 Å along the normal and 0.14 Å sideways from a site of Hf, with 6 S at 2.45 (×2), 2.52, 2.61 and 2.87 (×2) Å and 2 Hf at 3.50 Å. Of the host's atoms, these have drawn together: S–S from 3.65 to 1.99 Å. Of the host's atoms, these have drawn apart: Hf–S from 2.55 to 3.85 Å (×2). The sheet bends by 0.2 Å across the cell."}, {"higher_by_eV": {"HSE06": 0.19}, "net_spin_μB": 1, "structure": "One S lies 1.19 Å from the sheet's middle plane, with 1 S at 2.07 Å, 1 Mg at 2.48 Å and 1 Hf at 2.82 Å. One Mg lies 0.70 Å along the normal and 0.33 Å sideways from a site of Hf, with 5 S at 2.41 (×2), 2.48, 2.62 and 2.65 Å and 3 Hf at 3.41, 3.43 and 3.77 Å. From it, that site's other neighbours are 1 S at 3.30 Å. A site of S is empty, and around it Hf–Hf is 4.25 Å, against 3.65 Å in the perfect sheet. Those two sites are 2.54 Å apart. Of the host's atoms, these have drawn apart: Hf–S from 2.55 to 3.05 Å. The sheet bends by 0.3 Å across the cell."}]}, {"charge": 0, "method": "HSE06", "net_spin_μB": 0, "structure": "One Mg lies 0.18 Å along the normal and 0.25 Å sideways from a site of Hf, with 5 S at 2.47, 2.51, 2.55 (×2) and 2.59 Å and 4 Hf at 3.40 (×2) and 3.58 (×2) Å. From it, that site's other neighbours are 1 S at 3.65 Å. Of the host's atoms, these have drawn together: S–S from 3.65 to 2.09 Å. Of the host's atoms, these have drawn apart: Hf–S from 2.55 to 3.60 Å. The sheet bends by 0.2 Å across the cell.", "Bader_charges_e": ["Mg +1.68"], "one_electron_levels_in_the_gap_eV": {"HSE06": [], "r²SCAN+rVV10 with spin–orbit coupling": []}, "nearest_atoms": ["Mg 0.00 0.00 0.24", "S -1.79 -1.08 1.55", "S 2.07 -0.87 1.36", "S -1.61 1.19 -1.33", "S 0.18 -1.97 -1.43", "S 0.19 2.16 1.60", "S 2.64 1.79 -1.53", "Hf -3.39 0.10 0.04", "Hf -1.59 -2.99 -0.03", "Hf 2.00 -2.95 -0.07", "Hf -1.60 3.20 0.10", "Hf 1.97 3.28 0.44", "Hf 3.97 0.08 0.14"], "next_states_found": [{"higher_by_eV": {"HSE06": 0.34}, "net_spin_μB": 0, "structure": "One Mg lies 0.33 Å along the normal from a site of Hf, with 6 S at 2.50 (×2), 2.60 (×3) and 2.70 Å and 4 Hf at 3.58 (×2) and 3.70 (×2) Å. Of the host's atoms, these have drawn together: S–S from 3.65 to 2.10 Å. Of the host's atoms, these have drawn apart: Hf–S from 2.55 to 3.61 Å and Hf–S from 2.55 to 3.62 Å. The sheet bends by 0.2 Å across the cell."}, {"higher_by_eV": {"HSE06": 0.85}, "net_spin_μB": 2, "structure": "One Mg lies on a site of Hf, with 6 S at 2.61 Å and 6 Hf at 3.57 Å."}]}, {"charge": -1, "method": "HSE06", "net_spin_μB": 1, "structure": "One Mg lies on a site of Hf, with 6 S at 2.61 Å and 6 Hf at 3.56 Å.", "Bader_charges_e": ["Mg +1.70"], "holes_spread_over_the_cell": 1, "one_electron_levels_in_the_gap_eV": {"HSE06": [], "r²SCAN+rVV10 with spin–orbit coupling": []}, "charge_correction_eV": 0.53, "nearest_atoms": ["Mg 0.00 0.00 -0.01", "S 0.00 2.17 1.45", "S -1.88 -1.09 1.45", "S 0.00 -2.17 -1.46", "S 1.88 1.09 -1.46", "S 1.89 -1.09 1.44", "S -1.89 1.09 -1.45", "Hf 1.78 3.08 0.00", "Hf -1.78 -3.08 0.00", "Hf -1.78 3.09 0.01", "Hf 1.78 -3.09 -0.01", "Hf 3.57 0.00 -0.01", "Hf -3.57 0.00 0.01"]}, {"charge": -2, "method": "HSE06", "net_spin_μB": 0, "structure": "One Mg lies on a site of Hf, with 6 S at 2.61 Å and 6 Hf at 3.56 Å.", "Bader_charges_e": ["Mg +1.70"], "one_electron_levels_in_the_gap_eV": {"HSE06": [], "r²SCAN+rVV10 with spin–orbit coupling": []}, "charge_correction_eV": 1.93, "nearest_atoms": ["Mg 0.00 0.00 0.00", "S -1.88 1.09 -1.45", "S 1.88 1.09 -1.45", "S 0.00 -2.17 -1.45", "S 1.88 -1.09 1.46", "S 0.00 2.17 1.46", "S -1.88 -1.09 1.46", "Hf -1.78 3.08 0.00", "Hf 1.78 -3.08 0.00", "Hf 1.78 3.08 0.00", "Hf -1.78 -3.08 0.00", "Hf 3.56 0.00 0.00", "Hf -3.56 0.00 0.00"]}], "lowest_neutral_shapes_of_the_search": [{"method": "r²SCAN+rVV10, roughly, in the small cell", "above_the_lowest_eV": 0.0, "net_spin_μB": 0, "structure": "One Mg lies 0.15 Å along the normal and 0.25 Å sideways from a site of Hf, with 5 S at 2.46, 2.52 (×2), 2.54 and 2.59 Å and 4 Hf at 3.40 (×2) and 3.52 (×2) Å. From it, that site's other neighbours are 1 S at 3.64 Å. Of the host's atoms, these have drawn together: S–S from 3.63 to 2.10 Å. Of the host's atoms, these have drawn apart: Hf–S from 2.54 to 3.59 Å."}, {"method": "r²SCAN+rVV10, roughly, in the small cell", "above_the_lowest_eV": 0.21, "net_spin_μB": 0, "structure": "One Mg lies 0.49 Å sideways from a site of Hf, with 6 S at 2.42 (×2), 2.48 (×2), 2.66 and 2.68 Å and 3 Hf at 3.19 and 3.37 (×2) Å. Of the host's atoms, these have drawn together: S–S from 3.56 to 2.19 Å. The sheet bends by 0.1 Å across the cell."}, {"method": "r²SCAN+rVV10, roughly, in the small cell", "above_the_lowest_eV": 0.39, "net_spin_μB": 0, "structure": "One Mg lies 0.31 Å along the normal from a site of Hf, with 6 S at 2.50 (×2), 2.60 (×3) and 2.69 Å and 6 Hf at 3.55 (×2), 3.68 (×2) and 3.78 (×2) Å. Of the host's atoms, these have drawn together: S–S from 3.63 to 2.12 Å. Of the host's atoms, these have drawn apart: Hf–S from 2.54 to 3.62 Å (×2)."}, {"method": "r²SCAN+rVV10, roughly, in the small cell", "above_the_lowest_eV": 0.49, "net_spin_μB": 0, "structure": "One Mg lies on a site of Hf, with 6 S at 2.61 (×2) and 2.63 (×4) Å and 6 Hf at 3.56 (×2) and 3.59 (×4) Å."}], "run_times": ["r²SCAN+rVV10 single point in our DFT code (36 atoms): 14 s on 4 vCPUs (AMD EPYC).", "r²SCAN+rVV10 rough relaxations of the search, up to eight in turn, in our DFT code, 17 runs (36 atoms): 46 to 951 s each on 4 vCPUs (AMD EPYC 9755).", "relaxations with a learned potential, and not DFT (36 atoms): 8 s on one shared H100.", "r²SCAN+rVV10 single point in our DFT code, 7 runs (108 atoms): 43 to 187 s each on 16 vCPUs (AMD EPYC, AMD EPYC 9755, Intel Xeon 6975P-C).", "r²SCAN+rVV10 relaxation in our DFT code, 15 runs (108 atoms): 125 to 538 s each on 16 vCPUs (AMD EPYC 9755, Intel Xeon 6975P-C).", "HSE06 single point in our DFT code (108 atoms): 17 s on one H200.", "HSE06 relaxation in our DFT code, 19 runs (108 atoms): 13 to 44 s each on one H100.", "HSE06 search for a lower electronic state in our DFT code, 5 runs (108 atoms): 35 to 86 s each on one H100.", "r²SCAN+rVV10 search for a lower electronic state in our DFT code, 7 runs (108 atoms): 295 to 662 s each on 16 vCPUs (AMD EPYC 9755, Intel Xeon 6975P-C).", "screened hybrid single point in our DFT code (108 atoms): 38 s on one H200.", "screened hybrid single point with a search for a lower electronic state in our DFT code, 5 runs (108 atoms): 42 to 289 s each on one H100.", "rev-vdW-DF2 single point in our DFT code (108 atoms): 30 s on 16 vCPUs (AMD EPYC).", "rev-vdW-DF2 relaxation with a search for a lower electronic state in our DFT code, 5 runs (108 atoms): 109 to 703 s each on 16 vCPUs (AMD EPYC 9755).", "r²SCAN+rVV10 spin–orbit single point in our DFT code (108 atoms): 22 s on one H100.", "r²SCAN+rVV10 spin–orbit single point with a search for a lower electronic state in our DFT code, 5 runs (108 atoms): 20 to 53 s each on one H100."]}